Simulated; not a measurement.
{"formula": "Hg2SiSe4", "space_group": "I-4", "property": "orbital make-up of the electronic states", "method": {"name": "r²SCAN+rVV10, with Löwdin's projections of the states", "program": "our DFT code", "known_error": "In our tests on 61 crystals, our DFT code and VASP agreed within 0.05 eV on a centre and 1 point on a share nine times in ten, but another choice of orbitals often changes a share by 10 to 60% of itself, and typically moves a centre by 0.1 eV, or by 0.3 for an early metal's d and 0.7 for a metal's p."}, "notes": ["Our DFT code projects the states on free atoms' orbitals, made orthogonal by Löwdin's method, and our own script averages over energy, so counts and shares are approximate.", "A shell's centre is the mean energy of the middle 80% of its filled states, over all its element's atoms, and its marks are the means around their 10% and 90% points. Its count includes its share of the bonds, so a formally empty shell has one too.", "Energies are from the valence-band top, and states are counted down to −17 eV. A shell may have gaps between its marks, so its centre is a mean and needn't be a level. Weight in a distant band can pull a mark far out, and the centre too.", "The shares of the highest filled and the lowest empty state are means over any states that are degenerate with them. Those within 0.3 eV can differ, since a flatter band nearby can outweigh that state.", "These states are calculated without spin–orbit coupling, which would split Hg 5d and Se 4p.", "The remaining notes are on the crystal's structure and ground state.", "Without spin–orbit coupling, a narrow gap in r²SCAN+rVV10 of a compound of Sb, Te, Hg or Tl can be too wide as well as too narrow."], "caution": "Some of these results are doubtful; see the notes after them.", "values": {"filled_shells": {"Hg 5d": {"electrons_per_atom": 10.0, "centre_eV": -6.42, "lower_mark_eV": -6.8, "upper_mark_eV": -5.2}, "Si 3p": {"electrons_per_atom": 2.3, "centre_eV": null, "lower_mark_eV": null, "upper_mark_eV": -2.3}, "Se 4p": {"electrons_per_atom": 4.7, "centre_eV": -2.44, "lower_mark_eV": -6.1, "upper_mark_eV": -0.5}}, "shares_within_0.3_eV_of_the_valence_band_top_percent": {"Se 4p": 90, "Hg 5d": 5, "Si 3p": 1, "the rest": 4}, "shares_within_0.3_eV_of_the_conduction_band_bottom_percent": {"Se 4p": 37, "the rest": 62}, "shares_of_the_highest_filled_state_percent": {"Se 4p": 91, "Hg 5d": 5, "the rest": 4}, "shares_of_the_lowest_empty_state_percent": {"Se 4p": 32, "the rest": 67}}, "structure": {"cell": {"a": 5.682, "c": 11.196}, "sites": [["Hg", "2a", 0, 0, 0], ["Hg", "2c", 0, 0.5, 0.25], ["Si", "2b", 0, 0, 0.5], ["Se", "8g", 0.1845, 0.2535, 0.6283]], "relaxed_in": "r²SCAN+rVV10", "starting_structure": "a calculated one from the Open Quantum Materials Database"}, "ground_state": {"method": "r²SCAN+rVV10", "program": "our DFT code", "energy_above_hull_meV_per_atom": 0, "magnetic_order": "none"}, "notes_on_the_results": {"notes": ["Part of Si 3p lies far down, among the s bands, which pull its lower mark down to −13.0 eV, and can pull its centre too, which comes out at −6.00 eV, so neither is given as a value.", "The rest of the states lies in shells that aren't named, such as most elements' outer s, or in no orbital, as between the atoms. At the conduction-band bottom it is so large that the named shells are a poor description. Most metals' empty p shells aren't projected on, so their neighbours' counts and shares take in part of that weight."]}, "run_times": {"this_property": ["Our DFT code, r²SCAN+rVV10 single point with density of states (7 atoms, 5×5×5 k-mesh, 11×11×11 k-mesh for the density of states): 21 s on 16 vCPUs (AMD EPYC)."]}}